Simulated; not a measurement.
{"formula": "ZrSnO4", "space_group": "Cmmm", "property": "Seebeck coefficient against doping and temperature", "of": {"carriers": "holes"}, "method": {"name": "Boltzmann equation at a constant relaxation time, on r²SCAN's bands with spin–orbit coupling", "program": "The DFT code and BoltzTraP2 26.3.1"}, "notes": ["BoltzTraP2 interpolated the bands from 155 k-points that symmetry leaves distinct, and misses further points near the edges by about 1 meV.", "Each mass is that of one parabolic band with as many holes and the same conductivity or Seebeck coefficient.", "The values without an axis are for grains of all orientations side by side.", "While one sign of carrier conducts, the coefficient depends on how the relaxation time changes with energy, and not on its length. The second set of values has scattering in proportion to the density of states, which in doped crystals missed measurements by more, nearly always falling short, and sometimes had the wrong sign.", "Doping only moves the Fermi level in the static crystal's bands, which is crude at 10²¹ per cm³. Phonon drag and polarons are left out, and whether the crystal can be so doped or so heated isn't calculated.", "The remaining notes are on the crystal's structure and ground state.", "The gap in r²SCAN is typically 20 to 30% too narrow, by our tests."], "caution": "Some of these results are doubtful; see the notes after them.", "structure": {"cell": {"a": 6.799, "b": 6.866, "c": 3.218}, "sites": [["Zr", "2a", 0, 0, 0], ["Sn", "2c", 0.5, 0, 0.5], ["O", "4h", 0.1965, 0, 0.5], ["O", "4i", 0, 0.3076, 0]], "relaxed_in": "r²SCAN", "starting_structure": "a calculated one from the Alexandria database"}, "values": {"net_doping_per_cm3": [1e+18, 1e+19, 1e+20, 1e+21], "seebeck_coefficient_microvolt_per_K": {"300 K": [567, 370, 183, 56], "600 K": [661, 463, 270, 108], "900 K": [721, 523, 327, 152]}, "seebeck_coefficient_with_scattering_by_density_of_states_microvolt_per_K": {"300 K": [513, 317, 138, 27], "600 K": [604, 406, 214, 60], "900 K": [657, 459, 264, 91]}, "seebeck_coefficient_by_axis_microvolt_per_K": {"a": {"300 K": [563, 366, 179, 51], "600 K": [654, 456, 262, 98], "900 K": [709, 511, 315, 140]}, "b": {"300 K": [570, 373, 186, 59], "600 K": [666, 468, 274, 112], "900 K": [725, 527, 331, 154]}, "c": {"300 K": [567, 370, 184, 59], "600 K": [664, 466, 273, 114], "900 K": [728, 530, 334, 162]}}, "conductivity_over_relaxation_time_1e18_per_ohm_m_s": {"300 K": [0.015, 0.15, 1.5, 13], "600 K": [0.014, 0.14, 1.4, 13], "900 K": [0.013, 0.13, 1.3, 12]}, "conductivity_over_relaxation_time_by_axis_1e18_per_ohm_m_s": {"a": {"300 K": [0.016, 0.16, 1.6, 13], "600 K": [0.014, 0.14, 1.4, 12], "900 K": [0.013, 0.13, 1.3, 11]}, "b": {"300 K": [0.016, 0.16, 1.6, 15], "600 K": [0.016, 0.16, 1.5, 15], "900 K": [0.015, 0.15, 1.5, 14]}, "c": {"300 K": [0.014, 0.14, 1.4, 12], "600 K": [0.013, 0.13, 1.3, 12], "900 K": [0.012, 0.12, 1.2, 12]}}, "fermi_level_below_the_valence_band_top_eV": {"300 K": [-0.11, -0.04, 0.03, 0.19], "600 K": [-0.27, -0.15, -0.02, 0.17], "900 K": [-0.45, -0.28, -0.09, 0.14]}, "conductivity_mass_in_electron_masses": {"300 K": [1.8, 1.8, 1.9, 2.1], "600 K": [2.0, 2.0, 2.0, 2.2], "900 K": [2.1, 2.1, 2.1, 2.3]}, "seebeck_mass_in_electron_masses": {"300 K": [1.8, 1.8, 1.8, 1.9], "600 K": [1.8, 1.8, 1.9, 2.0], "900 K": [1.9, 1.9, 2.0, 2.1]}, "highest_power_factor_over_relaxation_time_1e10_W_per_m_K2_s": {"300 K": 5.4, "600 K": 15, "900 K": 28}, "doping_at_that_power_factor_per_cm3": {"300 K": 2e+20, "600 K": 7e+20, "900 K": 1e+21}, "seebeck_coefficient_at_that_power_factor_microvolt_per_K": {"300 K": 130, "600 K": 125, "900 K": 152}, "gap_of_these_bands_eV": 2.84}, "ground_state": {"method": "r²SCAN", "program": "dft", "energy_above_hull_meV_per_atom": 41, "magnetic_order": "none"}, "notes_on_the_results": {"notes": ["The bands have a gap of 2.84 eV, against a gap of 2.84 eV without spin–orbit coupling.", "Within 0.3 eV of their top, the valence bands have maxima at Γ (one valley).", "The highest power factor is sought among the dopings of 10¹⁷ to 10²¹ per cm³ that give the coefficient the carriers' own sign, and leave the Fermi level within 0.5 eV of the gap. At 900 K it is still rising at one of those limits.", "The remaining notes are on the crystal's structure and ground state.", "Learned potentials relaxed some other structures of this formula and put them higher, and DFT didn't calculate them, so one may still be lower."], "on_the_method": {"known_error": "In our only tests with gaps over 1 eV in r²SCAN, on three oxides and TiCoSb, whose gaps reach 2.2 eV, it fell short of all 14 measured coefficients, typically by a third."}}, "run_times": {"this_property": ["r²SCAN+SOC single point with band energies, 3 runs (6 atoms, 128 k-points): from 15 s (bands at 29 k-points) to 19 s (bands at 49 k-points) on 4 vCPUs (Intel Xeon), summing to 53 s.", "BoltzTraP2, band interpolation and Boltzmann transport (6 atoms, 5 bands, 155 irreducible k-points): 8 s on 4 vCPUs (Intel Xeon).", "BoltzTraP2, band interpolation and search for valleys (6 atoms, 5 bands, 155 irreducible k-points): 4 s on 4 vCPUs (AMD EPYC).", "Together these used 4.3 vCPU-minutes."]}}